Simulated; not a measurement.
{"film": "amorphous In–Sc oxide (In:Sc = 5:1)", "defect": "one added H", "series": "Added H atoms in amorphous In–Sc oxide (In:Sc = 5:1), from site to site", "method": "Plane-wave PAW DFT in our DFT code, at the one k-point (¼, ¼, ¼) and at the film's own fixed lattice. r²SCAN found the structures, with the middle of a smooth cutoff at 330 eV in the searches and then at 540 eV. HSE06, DD-PBE0 and HISS are single points at those structures, at 510 eV. DD-PBE0 has 1/ε∞ = 0.246 of exact exchange, by the film's calculated ε∞, and HISS is a double range-separated hybrid. An even number of electrons was relaxed without spin, and then tested for a lower magnetic state in r²SCAN, but in the hybrids only at saddles with a narrow gap. \"HSE06, relaxed\" is no single point, but has each structure converged again in HSE06. At each charge DFT relaxed starting structures about the site, and for a full shell that stayed there a learned potential proposed more. The lowest form at the site was taken, which needn't be the lowest in the cell. Where hops were searched, it then settled, step by step, into any lower minimum that it reaches with its electrons kept, either over less than 0.2 eV or, if that minimum is no hop away, by a way no higher than its lowest hop. Values are for the settled form unless they say otherwise. H was searched throughout one sphere, of radius 3.5 Å about an O, so its forms lie at different places. At +1 it's a hydroxyl. At −1 it was searched as H⁻ on metal, and separately as a hydroxyl beside two electrons that metals trap within 4.2 Å of the H, and a level takes the lower of those in each method unless it says otherwise. That second search mostly began by drawing two metals together as the O between them made way, or by making room for a lone pair on any Sn, Sb or Ge. It had no learned potential, hops or settling, so how fast its form arises is unknown, and charge 0 wasn't started from it. A hop moves an O or H by over 1.5 Å to another site, or changes what an H is bonded to. It keeps any trapped electrons at every minimum and saddle on its way, and in r²SCAN has a barrier back of at least 0.15 eV. Its barrier is r²SCAN's highest saddle over the start, with no zero-point energy or correction for images. Where it has several, those within 0.1 eV of that one were tested too, and some lower ones, as where its prefactor is large. Its rate adds the waiting time over any of them that lengthens the wait by a quarter or more in some method. An untested one may still be the slowest. A rate is along that one way, and counts no time in any minimum but the start. A hop's end may fall further. A single hop may be undone, so these aren't the activation energies of diffusion. Climbing-image nudged elastic bands (NEBs) ran towards the likeliest neighbouring minima. A saddle was sought at each hump, and any that converged was relaxed down both sides, until saddles, or NEBs with no hump, joined the two ends, or a few rounds had run. The lowest hops found are given, with each sort of end in turn. Rates are from harmonic transition-state theory with quantum modes and no thermal expansion, times Skodje and Truhlar's tunnelling factor for a parabolic barrier. A prefactor is one saddle's rate divided by exp(−barrier/kT), so it includes the zero-point energy, which the barrier leaves out. Every method's rate has r²SCAN's prefactor, in which any other mode within 15 cm⁻¹ of zero counts as 15. The modes are the whole cell's, at the lower cutoff. Structures and charges are r²SCAN's. A metal counts as bonded to O and to H within 2.65 and 2.45 Å for In and 2.7 and 2.5 Å for Sc. A bond to O is broken or made if it passes that by 0.15 Å on both sides. Coordinates are in Å from the O, the vacant site, the H or the middle of two H.", "film's_making": "The film is modelled by 6 cubic and periodic cells of 150 atoms, with no surface and no hydrogen of their own. They're fully oxidised (In at +3, Sc at +3), so no cation dopes them, and they have no carriers. A learned potential cooled each from a melt, at 30 K/ps from 1,900 to 700 K, at no pressure. Its cations began mixed at random, and cells so small can't show whether they would separate. 2 more of this film's cells were dropped for beginning to crystallise. r²SCAN relaxed the cells to zero pressure, though a cube keeps a shear stress, mostly of 1 to 2 GPa, and aged them: it put a vacancy (neutral, and +2) or a proton at each O, or a hydride beside each metal atom, relaxed, undid that and relaxed again, and kept forms that were over 0.04 eV lower with no O–O or metal–metal bond. A wider search can still find lower ones. A sputtered or ALD film isn't made so, and its structure may differ.", "known_errors": "A random sample of defects was repeated, across some tens of amorphous oxides of In or Sn with various other cations. At the same structures, 55 r²SCAN barriers differed in VASP by 0.04 eV (root mean square; 5% of their mean). Against the RPA at the same structures, 227 barriers differed by 14% of their mean in r²SCAN, 8% in HSE06, 7% in DD-PBE0 and 18% in HISS (root mean squares). On average r²SCAN's were 7% lower, and HISS's 7% higher. The following tests are of the same methods in amorphous In–Ga–Zn oxides, and not in this film. At 34 sites r²SCAN's search was repeated with twice the effort and another seed. Of their 50 lowest barriers, 37 stayed within 0.05 eV. The rest moved by a median of 24%, and three several-fold, mostly as the defect began in another form. At the full cutoff and with opposite finite differences, 12 hops' r²SCAN prefactors moved by 0.08 of a decade (root mean square; 20%), but the harmonic approximation itself wasn't tested. Converged again in cells eight times as large, in r²SCAN at the lower cutoff, 61 barriers moved by 0.10 eV (root mean square; 12% of their mean), and most where the defect rearranges the film widely. Nine more had saddles whose filled level lay over r²SCAN's conduction edge or within 0.3 eV of it, and at least four of those ionised. Even with their electrons kept at the defect, the nine fell by 25% on average (17% in HSE06 at those structures), and two by over 75%. ", "lab_check": "Nothing that this method gives for defects in this film has been checked against measurements. Against six measured amorphous oxides with Sn or Mg, HSE06's gaps were on average 31% too narrow, and HISS's and DD-PBE0's 12 and 15% off (root mean squares). What follows is of the same method in oxides of In, Ga and Zn alone. We found no measurement of single hops in a film, or of H⁻'s, so only H⁺'s long-range diffusion was tested. For H⁺ in crystalline In₂O₃, HSE06's diffusivity at 450 °C was 6 times the measured one, within our bar of 30 times, but its activation energy was 44% (0.21 eV) too high, which misses our bar of 25%. In amorphous InGaZnO₄, HSE06's diffusivity (a geometric mean of eight cells) was off from four measured ones by a factor of 12 (from the logarithms' root mean square), within the bar of 30, being about 12 times too low at 100 °C and 19 times too high at 400. Its activation energy was 54% (0.44 eV) over the slope through those four, which misses the bar of 25%, and the other methods' were 46 to 68% over. The search was widened after the first comparison, in which HSE06 had a factor of 14 and 61%. The four are from one study, by way of a later paper's figure, of films rich in H whose ratio we took to be 1:1:1, and don't lie on one line: deuterium's slope up to 200 °C is 0.89 eV, and H's from 300 °C is 1.29. In crystalline ZnO, where we set no bar as measured slopes disagree, HSE06's diffusivity at 300 °C was about 85 times two measured ones, which traps may lower. Models of films' anneals and transistors' drift that were built on like calculations have missed their tests against measurements.", "cell": {"atoms": "In50 Sc10 O90", "side_Å": 12.54, "film's_density_g/cm³": 6.45}, "site": "cell 3, site 141, an O that was chosen at random, apart from its cell's others", "charges": [{"charge": "+1", "start": {"hydrogen_is": "a hydroxyl", "hydrogen": [{"nearest_O_Å": 1.011, "next_O_Å": 1.61, "between_those_O_Å": 2.62, "nearest_O's_metals": "Sc at 2.14 Å (6 O), Sc at 2.20 Å (6 O), In at 2.32 Å (5 O)", "Bader_charge_e": 0.61}]}, "search": "30 relaxations at neighbouring places, 47 NEBs and 55 saddles", "hops": [{"hop": "the proton moves to another O", "saddles_on_the_way": 1, "H_moves_Å": [2.3], "film's_change": {"furthest_move": "O by 0.71 Å", "move_over_0.5_Å": "1 O"}, "saddle": {"its_unstable_mode_moves_most": "H", "hydrogen": [{"nearest_O_Å": 1.142, "next_O_Å": 1.34, "between_those_O_Å": 2.41, "nearest_O's_metals": "In at 2.14 Å (5 O), In at 2.18 Å (5 O), In at 2.20 Å (5 O)", "Bader_charge_e": 0.61}], "atoms_within_3.5_Å_of_the_moving_H_xyz": "H 0.00 0.00 0.00; O 0.39 0.56 0.91; O 0.08 -0.99 -0.90; In 0.94 -1.48 1.29; In 1.34 2.06 -0.39; O 0.11 1.85 -2.03; Sc 0.17 -0.21 -2.85; O -2.87 -0.90 -0.02; O -2.12 2.34 -0.02; O 3.05 0.84 -0.39; In 0.05 1.89 2.61; In -2.87 0.77 -1.30; Sc 0.50 -2.96 -1.37; O -0.54 -1.92 2.68; O -1.88 0.95 2.69; In -2.46 -1.09 2.12; O 0.36 -3.39 0.72", "imaginary_wavenumber_cm⁻¹": 903}, "end": {"hydrogen_is": "a hydroxyl", "hydrogen": [{"nearest_O_Å": 0.985, "next_O_Å": 2.02, "between_those_O_Å": 2.9, "nearest_O's_metals": "In at 2.15 Å (5 O), In at 2.19 Å (5 O), In at 2.23 Å (5 O)", "Bader_charge_e": 0.61}]}, "end_over_the_start_eV": {"r²SCAN": 0.34, "HSE06": 0.38, "DD-PBE0": 0.38, "HISS": 0.41, "HSE06, relaxed": 0.39}, "barrier_eV": {"r²SCAN": 0.93, "HSE06": 0.97, "DD-PBE0": 0.98, "HISS": 1.06, "HSE06, relaxed": 0.97}, "barrier's_range_across_methods": {"eV": 0.13, "percent_of_their_mean": 13}, "zero-point_change_eV": -0.11, "rates": {"100 °C": {"prefactor_THz": 300.0, "log10_of_the_rate_per_second": {"r²SCAN": 2.0, "HSE06": 1.3, "DD-PBE0": 1.3, "HISS": 0.2, "HSE06, relaxed": 1.4}, "range_in_decades": 1.8, "H's_rate_over_D's": 3.8}, "250 °C": {"prefactor_THz": 100.0, "log10_of_the_rate_per_second": {"r²SCAN": 5.1, "HSE06": 4.6, "DD-PBE0": 4.6, "HISS": 3.8, "HSE06, relaxed": 4.7}, "range_in_decades": 1.3, "H's_rate_over_D's": 2.5}, "400 °C": {"prefactor_THz": 60.0, "log10_of_the_rate_per_second": {"r²SCAN": 6.8, "HSE06": 6.5, "DD-PBE0": 6.5, "HISS": 5.9, "HSE06, relaxed": 6.5}, "range_in_decades": 1.0, "H's_rate_over_D's": 2.1}}}, {"hop": "the proton moves to another O", "saddles_on_the_way": 2, "H_moves_Å": [3.12], "film's_change": {"furthest_move": "O by 0.45 Å", "bonds_broken": "1 In–O"}, "saddle": {"its_unstable_mode_moves_most": "H", "hydrogen": [{"nearest_O_Å": 1.231, "next_O_Å": 1.25, "between_those_O_Å": 2.48, "nearest_O's_metals": "Sc at 2.16 Å (6 O), Sc at 2.18 Å (6 O), In at 2.20 Å (5 O)", "Bader_charge_e": 0.58}], "atoms_within_3.5_Å_of_the_moving_H_xyz": "H 0.00 0.00 0.00; O 0.99 0.68 0.26; O -1.00 -0.72 -0.22; Sc 1.89 -0.95 -0.87; In -0.49 2.30 0.44; In -0.90 -1.08 1.97; O 0.61 -0.34 -2.33; O -0.90 0.98 2.06; Sc -1.38 -0.03 -2.19; O 0.98 -2.67 0.07; O -1.53 2.03 -1.33; Sc 2.10 0.54 2.11; Sc -1.06 -2.80 -0.67; O 1.01 -1.13 2.76; O 3.14 -0.93 0.92", "imaginary_wavenumber_cm⁻¹": 1075}, "end": {"hydrogen_is": "a hydroxyl", "hydrogen": [{"nearest_O_Å": 0.986, "next_O_Å": 1.92, "between_those_O_Å": 2.9, "nearest_O's_metals": "Sc at 2.19 Å (6 O), Sc at 2.32 Å (6 O), In at 2.32 Å (5 O), Sc at 2.55 Å (6 O)", "Bader_charge_e": 0.57}]}, "end_over_the_start_eV": {"r²SCAN": 0.88, "HSE06": 0.93, "DD-PBE0": 0.93, "HISS": 0.97, "HSE06, relaxed": 0.94}, "barrier_eV": {"r²SCAN": 1.1, "HSE06": 1.17, "DD-PBE0": 1.18, "HISS": 1.25, "HSE06, relaxed": 1.18}, "barrier's_range_across_methods": {"eV": 0.15, "percent_of_their_mean": 13}, "zero-point_change_eV": -0.12, "rates": {"100 °C": {"prefactor_THz": 700.0, "log10_of_the_rate_per_second": {"r²SCAN": 0.0, "HSE06": -1.0, "DD-PBE0": -1.0, "HISS": -2.1, "HSE06, relaxed": -1.1}, "range_in_decades": 2.1, "H's_rate_over_D's": 3.8}, "250 °C": {"prefactor_THz": 230.0, "log10_of_the_rate_per_second": {"r²SCAN": 3.7, "HSE06": 3.0, "DD-PBE0": 3.0, "HISS": 2.3, "HSE06, relaxed": 3.0}, "range_in_decades": 1.5, "H's_rate_over_D's": 2.6}, "400 °C": {"prefactor_THz": 130.0, "log10_of_the_rate_per_second": {"r²SCAN": 5.9, "HSE06": 5.3, "DD-PBE0": 5.3, "HISS": 4.7, "HSE06, relaxed": 5.3}, "range_in_decades": 1.1, "H's_rate_over_D's": 2.1}}}, {"hop": "the proton moves to another O", "saddles_on_the_way": 1, "H_moves_Å": [2.13], "film's_change": {"furthest_move": "O by 0.50 Å", "bonds_broken": "1 In–O"}, "saddle": {"its_unstable_mode_moves_most": "H", "hydrogen": [{"nearest_O_Å": 1.21, "next_O_Å": 1.24, "between_those_O_Å": 2.4, "nearest_O's_metals": "In at 2.08 Å (5 O), Sc at 2.23 Å (6 O)", "Bader_charge_e": 0.59}], "atoms_within_3.5_Å_of_the_moving_H_xyz": "H 0.00 0.00 0.00; O -0.07 1.09 -0.52; O 0.25 -1.21 0.09; Sc 0.27 -0.54 -2.00; In 1.36 1.85 0.79; O 1.05 0.54 2.43; In -2.69 0.59 -0.28; In 0.88 -1.50 2.22; O -1.83 0.07 -2.18; O -2.65 -1.08 0.96; O 2.25 -0.64 -1.93; O 3.11 0.66 0.55; O -2.12 2.22 1.04; Sc 0.58 -3.19 -0.36", "imaginary_wavenumber_cm⁻¹": 997}, "end": {"hydrogen_is": "a hydroxyl", "hydrogen": [{"nearest_O_Å": 0.974, "next_O_Å": 2.27, "between_those_O_Å": 2.75, "nearest_O's_metals": "In at 2.14 Å (5 O), Sc at 2.38 Å (6 O), In at 2.45 Å (6 O)", "Bader_charge_e": 0.57}]}, "end_over_the_start_eV": {"r²SCAN": 0.87, "HSE06": 0.87, "DD-PBE0": 0.87, "HISS": 0.85, "HSE06, relaxed": 0.88}, "barrier_eV": {"r²SCAN": 1.14, "HSE06": 1.17, "DD-PBE0": 1.18, "HISS": 1.22, "HSE06, relaxed": 1.18}, "barrier's_range_across_methods": {"eV": 0.09, "percent_of_their_mean": 7}, "zero-point_change_eV": -0.11, "rates": {"100 °C": {"prefactor_THz": 440.0, "log10_of_the_rate_per_second": {"r²SCAN": -0.7, "HSE06": -1.2, "DD-PBE0": -1.3, "HISS": -1.9, "HSE06, relaxed": -1.3}, "range_in_decades": 1.2, "H's_rate_over_D's": 4.1}, "250 °C": {"prefactor_THz": 150.0, "log10_of_the_rate_per_second": {"r²SCAN": 3.2, "HSE06": 2.8, "DD-PBE0": 2.8, "HISS": 2.4, "HSE06, relaxed": 2.8}, "range_in_decades": 0.8, "H's_rate_over_D's": 2.7}, "400 °C": {"prefactor_THz": 86.0, "log10_of_the_rate_per_second": {"r²SCAN": 5.4, "HSE06": 5.1, "DD-PBE0": 5.1, "HISS": 4.8, "HSE06, relaxed": 5.1}, "range_in_decades": 0.6, "H's_rate_over_D's": 2.1}}}], "notes": ["It also shifts to and from a neighbouring place, over less than 0.2 eV and with too low a barrier back to count as a hop."]}, {"charge": "−1", "start": {"hydrogen_is": "H on metal", "hydrogen": [{"nearest_O_Å": 2.579, "its_metals": "In at 1.84 Å (5 O), In at 2.40 Å (5 O)", "Bader_charge_e": -0.48}]}, "search": "64 relaxations at neighbouring places, 26 NEBs and 31 saddles", "ionising": "It can give electrons to the conduction band, as it becomes a hydroxyl. In r²SCAN the lowest such way found has its top 0.45 eV over the start. That is only an upper bound, and has no rate, since the band lies well over its true edge at this k-point. That way is lower than any hop that was found at this charge, so in r²SCAN it would probably ionise first.", "hops": [{"hop": "H moves among the metals", "saddles_on_the_way": 4, "at_the_highest": "a rearrangement on the way", "H_moves_Å": [4.52], "film's_change": {"furthest_move": "O by 1.13 Å", "move_over_0.5_Å": "4 O, 2 In and 1 Sc", "bonds_broken": "4 In–O and 1 Sc–O", "bonds_made": "4 In–O and 1 Sc–O"}, "saddle": {"its_unstable_mode_moves_most": "H", "hydrogen": [{"nearest_O_Å": 2.077, "its_metals": "In at 1.68 Å (4 O), In at 2.09 Å (5 O)", "Bader_charge_e": -0.33}], "atoms_within_3.5_Å_of_the_moving_H_xyz": "H 0.00 0.00 0.00; In -0.93 0.95 1.03; O 1.85 -0.04 -0.95; In 0.03 0.35 -2.06; O -0.09 -2.18 0.83; In 1.96 -1.68 0.79; O -2.34 1.05 -0.87; O -0.08 -1.89 -2.13; O 2.45 0.01 2.01; O -0.08 2.57 -1.89; In -1.34 -2.83 -0.79; O -0.88 3.03 0.87; O -0.15 1.24 3.07; In 3.18 1.12 0.29; O -2.77 0.65 1.88", "imaginary_wavenumber_cm⁻¹": 40}, "end": {"hydrogen_is": "H on metal", "hydrogen": [{"nearest_O_Å": 2.294, "its_metals": "In at 1.77 Å (4 O), In at 1.84 Å (5 O)", "Bader_charge_e": -0.4}]}, "end_over_the_start_eV": {"r²SCAN": 0.49, "HSE06": 0.34, "DD-PBE0": 0.35, "HISS": 0.21}, "barrier_eV": {"r²SCAN": 0.67, "HSE06": 0.47, "DD-PBE0": 0.48, "HISS": 0.29}, "barrier's_range_across_methods": {"eV": 0.38, "percent_of_their_mean": 79}, "zero-point_change_eV": 0.06, "other_saddles_that_slow_it": [{"over_r²SCAN's_highest_eV": {"r²SCAN": -0.09, "HSE06": 0.01, "DD-PBE0": 0.0, "HISS": 0.07}, "imaginary_wavenumber_cm⁻¹": 60, "zero-point_change_eV": 0.03, "prefactor_THz": {"100 °C": 2.4, "250 °C": 3.2, "400 °C": 3.6}}, {"over_r²SCAN's_highest_eV": {"r²SCAN": -0.12, "HSE06": 0.13, "DD-PBE0": 0.12, "HISS": 0.34}, "imaginary_wavenumber_cm⁻¹": 105, "zero-point_change_eV": 0.01, "prefactor_THz": {"100 °C": 1.3, "250 °C": 1.4, "400 °C": 1.5}}, {"over_r²SCAN's_highest_eV": {"r²SCAN": -0.15, "HSE06": 0.13, "DD-PBE0": 0.12, "HISS": 0.4}, "imaginary_wavenumber_cm⁻¹": 62, "zero-point_change_eV": -0.01, "prefactor_THz": {"100 °C": 2.3, "250 °C": 2.2, "400 °C": 2.1}}], "rates": {"100 °C": {"prefactor_THz": 1.3, "log10_of_the_rate_per_second": {"r²SCAN": 3.1, "HSE06": 3.8, "DD-PBE0": 3.7, "HISS": 2.9}, "range_in_decades": 0.8, "H's_rate_over_D's": 0.8}, "250 °C": {"prefactor_THz": 2.1, "log10_of_the_rate_per_second": {"r²SCAN": 5.8, "HSE06": 6.1, "DD-PBE0": 6.1, "HISS": 5.5}, "range_in_decades": 0.6, "H's_rate_over_D's": 0.9}, "400 °C": {"prefactor_THz": 2.6, "log10_of_the_rate_per_second": {"r²SCAN": 7.2, "HSE06": 7.4, "DD-PBE0": 7.4, "HISS": 7.0}, "range_in_decades": 0.4, "H's_rate_over_D's": 0.9}}, "notes": ["At the saddle, a run in relaxed HSE06 failed.", "At the end, relaxing in HSE06 led to another structure, with a move of 0.6 Å, so that has no value.", "Its rates, and H's over D's (in r²SCAN), count the other saddles given too, while the barrier and the prefactor beside them are those of r²SCAN's highest alone. A height over it is from single points at both saddles, as the search left them, with spin tested only at a narrow gap."]}, {"hop": "from H on metal to a hydroxyl", "saddles_on_the_way": 3, "H_moves_Å": [2.84], "film's_change": {"furthest_move": "O by 0.98 Å", "move_over_0.5_Å": "10 O and 3 In", "bonds_broken": "5 In–O", "bonds_made": "3 In–O and 2 Sc–O"}, "saddle": {"its_unstable_mode_moves_most": "H", "hydrogen": [{"nearest_O_Å": 1.412, "next_O_Å": 2.78, "between_those_O_Å": 3.34, "nearest_O's_metals": "In at 2.08 Å (5 O), In at 2.18 Å (5 O), In at 2.20 Å (5 O)", "its_metals": "In at 1.82 Å (4 O)", "Bader_charge_e": 0.02}], "atoms_within_3.5_Å_of_the_moving_H_xyz": "H 0.00 0.00 0.00; O 0.28 -1.38 0.00; In -0.45 1.75 0.27; In 2.36 -0.73 0.04; In -0.82 -2.07 1.63; In -1.10 -1.97 -1.60; O 2.02 0.93 -1.67; O -2.65 -1.13 -0.62; O 0.18 -0.98 -2.89; O -1.76 1.82 -1.74; In 0.22 1.27 -2.83; O -2.46 1.71 1.01; O 2.75 0.98 1.26; O 0.16 2.27 2.39; O -1.55 -0.51 2.90; Sc -3.38 0.75 -0.49", "imaginary_wavenumber_cm⁻¹": 716}, "end": {"hydrogen_is": "a hydroxyl", "hydrogen": [{"nearest_O_Å": 1.0, "next_O_Å": 2.76, "between_those_O_Å": 3.25, "nearest_O's_metals": "In at 2.17 Å (6 O), In at 2.32 Å (6 O), In at 2.40 Å (5 O)", "Bader_charge_e": 0.47}], "trapped_electrons": {"of_the_highest_filled_level": "In with 4 O has 22% (and gains 0.81 e)"}}, "end_over_the_start_eV": {"r²SCAN": 0.36, "HSE06": 0.38, "DD-PBE0": 0.41, "HISS": 0.63, "HSE06, relaxed": 0.28}, "barrier_eV": {"r²SCAN": 0.79, "HSE06": 0.8, "DD-PBE0": 0.81, "HISS": 0.91, "HSE06, relaxed": 0.79}, "barrier's_range_across_methods": {"eV": 0.12, "percent_of_their_mean": 15}, "zero-point_change_eV": -0.05, "rates": {"100 °C": {"prefactor_THz": 41.0, "log10_of_the_rate_per_second": {"r²SCAN": 3.0, "HSE06": 2.9, "DD-PBE0": 2.7, "HISS": 1.3, "HSE06, relaxed": 2.9}, "range_in_decades": 1.6, "H's_rate_over_D's": 1.8}, "250 °C": {"prefactor_THz": 26.0, "log10_of_the_rate_per_second": {"r²SCAN": 5.8, "HSE06": 5.8, "DD-PBE0": 5.6, "HISS": 4.7, "HSE06, relaxed": 5.8}, "range_in_decades": 1.2, "H's_rate_over_D's": 1.5}, "400 °C": {"prefactor_THz": 22.0, "log10_of_the_rate_per_second": {"r²SCAN": 7.4, "HSE06": 7.4, "DD-PBE0": 7.3, "HISS": 6.5, "HSE06, relaxed": 7.4}, "range_in_decades": 0.9, "H's_rate_over_D's": 1.4}}, "notes": ["At the end, in r²SCAN and HSE06, the highest filled level lies over the conduction edge or within 0.3 eV of it, so in a larger cell the band may take its electrons."]}]}], "note_on_the_runs": "A run of rough relaxations has up to four, with the time of all and the steps of the longest.", "run_times": ["rough r²SCAN relaxations of a search, in our DFT code, 27 runs (151 atoms): 87 to 1,867 s each on 4 vCPUs (AMD EPYC, Intel Xeon).", "rough r²SCAN bands, with their saddles and descents, in our DFT code, 73 runs (151 atoms): 227 to 8,918 s each on 4 vCPUs (AMD EPYC, AMD EPYC 9755, Intel Xeon).", "r²SCAN saddle search and single point, in our DFT code, 6 runs (151 atoms): 319 to 647 s each on 8 vCPUs (AMD EPYC, AMD EPYC 9755, Intel Xeon).", "single points in HSE06, DD-PBE0, HISS, with the search for lower states, in our DFT code, 9 runs (151 atoms): 39 to 104 s each on one H100.", "HSE06 saddle search and single point, in our DFT code, 4 runs (151 atoms): 28 to 31 s each on one H100.", "r²SCAN relaxation and single point, in our DFT code, 5 runs (151 atoms): 198 to 558 s each on 8 vCPUs (AMD EPYC, AMD EPYC 9755, Intel Xeon 6975P-C).", "HSE06 relaxation and single point, in our DFT code, 5 runs (151 atoms): 23 to 32 s each on one H100.", "the whole cell's rough r²SCAN force constants, by finite differences, in our DFT code, 10 runs (151 atoms): 147 to 204 s each on one H100.", "single points with the search for lower states, in our DFT code, with no result as it stopped with an error: 3 s on one H100.", "single points in HSE06, DD-PBE0, HISS, with the search for lower states, in our DFT code (151 atoms): 674 s on 16 vCPUs (AMD EPYC).", "single points in r²SCAN, HSE06, DD-PBE0, HISS, with the search for lower states, in our DFT code, 4 runs (151 atoms): 43 to 59 s each on one H100."]}